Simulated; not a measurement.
{"formula": "CsRb5Cl6", "space_group": "C2/m", "property": "band gap", "method": {"name": "HSE06, without phonons or spin–orbit coupling, but for the values that name the coupling", "program": "dft"}, "values": {"band_gap_eV": 6.32, "gap_type": "direct", "valence_top_at": "Γ", "conduction_bottom_at": "Γ", "least_direct_gap_eV": 6.32, "band_gap_with_spin_orbit_eV": 6.27}, "structure": {"cell": {"a": 8.103, "b": 14.027, "c": 8.096, "beta": 109.51}, "sites": [["Cs", "2a", 0, 0, 0], ["Rb", "2d", 0, 0.5, 0.5], ["Rb", "4g", 0, 0.3328, 0], ["Rb", "4h", 0, 0.1643, 0.5], ["Cl", "4i", 0.2587, 0, 0.7454], ["Cl", "8j", 0.2428, 0.3283, 0.7442]], "relaxed_in": "r²SCAN+rVV10", "starting_structure": "a calculated one from the Alexandria database"}, "ground_state": {"method": "r²SCAN+rVV10", "program": "dft", "energy_above_hull_meV_per_atom": 14, "band_gap_eV": 5.49, "magnetic_order": "none"}, "notes_on_the_results": {"notes": ["The gap with spin–orbit coupling is HSE06's, less the 0.05 eV that the coupling takes from the gap in r²SCAN on this structure."], "on_the_method": {"known_error": "In our tests on 19 halides to which it gave over 6 eV, HSE06 was 2 eV narrower than the measured gap on average."}}, "run_times": {"this_property": ["HSE06 single point with band energies (12 atoms, 18 k-points, bands at 4 k-points): 11 s on 16 vCPUs (AMD EPYC).", "r²SCAN single point, 2 runs (12 atoms): 9 s (3×3×3 k-mesh) and 18 s (96 k-points) on 4 vCPUs (AMD EPYC).", "r²SCAN single point with band energies (12 atoms, 3×3×3 k-mesh, bands at 75 k-points): 9 s on 16 vCPUs (AMD EPYC).", "r²SCAN single point with band energies (12 atoms, 3×3×3 k-mesh, bands at 5 k-points): 8 s on 4 vCPUs (AMD EPYC).", "r²SCAN+SOC single point with band energies (12 atoms, 3×3×3 k-mesh, with a search for the band edges over many further k-points): 7 s on 16 vCPUs (AMD EPYC).", "Together these used 9.5 vCPU-minutes.", "Of these, the runs added for a study of the band edges with spin–orbit coupling (methods run: r²SCAN, r²SCAN+SOC) used 6.6 vCPU-minutes.", "A calculation may also rest on runs that weren't added for it."]}}